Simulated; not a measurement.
{"formula": "Sc4CoPt3", "space_group": "I4/mmm", "property": "relaxed structure and formation energy", "method": {"name": "r²SCAN", "program": "our DFT code", "known_error": "On magnetic metals in our tests, it missed measured formation enthalpies by 0.08 eV per atom and volumes by 2% on average. Its competing phases and elements may have used any of our builds. Put on one zero, their energies agreed within 0.13 meV per atom in nine of ten, but about one magnetic run in fifty ended in another state."}, "notes": ["A learned potential took the relaxation's first steps, and DFT finished it. No distortion of lower symmetry was looked for, except any that an order of spins or orbitals brings, so the crystal may be unstable against one.", "The values with spin–orbit coupling rest on a further run, with no atom moved and the spins started along c. All the others leave it out. In our tests on six compounds, our DFT code and VASP differed by 0.01 eV per atom on average in the coupling's effect on the formation energy.", "The hull is built from a list of measured and predicted phases of these elements, in the same method. Most of those were relaxed by a learned potential and then loosely by DFT, which in a few left the potential's cell as it was.", "In our tests the cohesive energies of 22 transition metals missed by 0.4 eV per atom on average, and a compound carries its elements' errors in proportion.", "The states at the Fermi level are averaged over about 0.1 eV.", "A label such as Pt1 counts that element's sites, in the structure's order.", "The formation energy is relative to hcp Sc (ferromagnetic in r²SCAN, unlike the real metal; the moments lower that metal by about 40 meV per Sc atom), ferromagnetic fcc Co (lower in r²SCAN than its usual form) and fcc Pt.", "r²SCAN puts the magnetic metals Cr, Fe and Co too low in energy beside many of their compounds, so one that has been made can seem unstable, most of all where that element is among its competing phases. In our tests, the formation energies of CoSb, Co₂P, Zr₂Co, HfCo₂, FeGe, FeSi and Cr₃Si lay about 0.1 to 0.2 eV per atom above measured ones, but those of Pt's alloys with Cr or Fe (CrPt₃, FePt, FePt₃ and Fe₃Pt) lay about as far below.", "r²SCAN can give a metal moments that are too large, or that the real one lacks, and can choose the wrong order."], "values": {"formation_energy_eV_per_atom": -1.084, "energy_above_hull_meV_per_atom": 4, "cohesive_energy_eV_per_atom": 5.82, "band_gap_eV": 0.0, "states_at_fermi_level_per_eV_per_atom": 0.5, "unenhanced_sommerfeld_coefficient_mJ_per_K2_per_mol_of_atoms": 1.19, "density_g_per_cm3": 9.86, "volume_Å3_per_atom": 17.35, "magnetic_order": "ferromagnetic", "kind_of_order_is_decided_in_this_method": true, "net_moment_μB_per_formula_unit": 1.3, "formation_energy_with_spin_orbit_eV_per_atom": -1.07, "band_gap_with_spin_orbit_eV": 0.0, "states_at_fermi_level_with_spin_orbit_per_eV_per_atom": 0.52, "dimensions_of_bonding": 3, "is_polar": false, "nearest_neighbours_Å": {"Sc–Pt": 2.75, "Sc–Co": 2.81}, "neighbours": {"Sc": "6 Pt (2 at 2.75, 2 at 2.81 and 2 at 2.93 Å), 2 Co at 2.81 Å and 6 Sc (1 at 3.22, 4 at 3.26 and 1 at 3.30 Å)", "Co": "8 Sc at 2.81 Å and 6 Pt (2 at 3.11 and 4 at 3.26 Å)", "Pt1": "8 Sc at 2.81 Å and 4 Co at 3.26 Å", "Pt2": "8 Sc (4 at 2.75 and 4 at 2.93 Å), 1 Co at 3.11 Å and 4 Pt at 3.28 Å"}, "lowest_mixture_of_other_formulas": [{"formula": "ScPt", "space_group": "Cmcm", "share_of_atoms": 0.5, "formation_energy_eV_per_atom": -1.32, "structure_is_from": "OQMD"}, {"formula": "Sc2CoPt", "space_group": "Fm-3m", "share_of_atoms": 0.5, "formation_energy_eV_per_atom": -0.857, "structure_is_from": "the Materials Project"}], "energy_above_that_mixture_meV_per_atom": 4}, "structure": {"cell": {"a": 4.614, "c": 13.042}, "sites": [["Sc", "8g", 0, 0.5, 0.1235], ["Co", "2a", 0, 0, 0], ["Pt", "2b", 0, 0, 0.5], ["Pt", "4e", 0, 0, 0.2385]], "relaxed_in": "r²SCAN", "before_relaxation": {"source": "a guess, made by putting other elements into another crystal's structure, and relaxing or resizing it with learned potentials", "space_group": "I4/mmm", "cell": {"a": 4.6, "c": 13.177}, "sites": [["Sc", "8g", 0, 0.5, 0.1237], ["Co", "2a", 0, 0, 0], ["Pt", "2b", 0, 0, 0.5], ["Pt", "4e", 0, 0, 0.2402]]}}, "notes_on_the_results": {"notes": ["The ScPt in the mixture lies 15 meV per atom below a measured form, which is in space group Pm-3m (COD 1523662).", "Another structure of this formula, one from Alexandria in space group Pmmm, lies 4 meV per atom above the crystal, which counts as a tie, and has nearly the same volume.", "The relaxed crystal is itself among the listed phases, one built by analogy with a form of LiSc₄Pt₃."]}, "run_times": {"relaxation_and_ground_state": ["The learned potential PET-OMat, first guess at the structure, which DFT may not use (8 atoms): 7 s on 4 vCPUs (AMD EPYC).", "Our DFT code, r²SCAN single point, 7 runs (8 atoms): from 12 s (75 k-points, spin-polarised) to 43 s (800 k-points, spin-polarised) on 4 vCPUs (AMD EPYC), summing to 2.5 min.", "Our DFT code, r²SCAN single point, 7 runs (spin-polarised): from 12 s (16 atoms, 196 k-points, light settings) to 1.8 min (32 atoms, 256 k-points) on 16 vCPUs (AMD EPYC), summing to 4.3 min.", "Our DFT code, r²SCAN relaxation, 5 runs (spin-polarised): from 15 s (8 atoms, 256 k-points, 6 steps) to 2.3 min (32 atoms, 256 k-points, 4 steps) on 16 vCPUs (AMD EPYC), summing to 5.0 min.", "Our DFT code, r²SCAN single point with band energies (8 atoms, 1,024 k-points, bands at 153 k-points, spin-polarised): 21 s on 16 vCPUs (AMD EPYC).", "Our DFT code, r²SCAN single point with density of states (8 atoms, 147 k-points, 1,176-point k-mesh for the density of states, spin-polarised): 12 s on 16 vCPUs (AMD EPYC).", "Our DFT code, r²SCAN+SOC single point with density of states (8 atoms, 147 k-points, 1,176-point k-mesh for the density of states): 23 s on 16 vCPUs (AMD EPYC).", "Together these used 2.9 vCPU-hours."]}}